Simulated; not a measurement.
{"formula": "BaSn3Ge", "space_group": "Cm", "property": "plasma frequency and Fermi velocity", "method": {"name": "r²SCAN", "program": "The DFT code and BoltzTraP2 26.3.1", "known_error": "In our tests on 28 metals, its plasma frequencies missed the measured ones by 13% in the median and were mostly too high, most of all in the magnets Fe and FeSn, at 1.7 and 2.6 times the measured."}, "notes": ["BoltzTraP2 interpolated the bands from 1990 irreducible k-points. The sums over the Fermi surface are at 300 K, without spin–orbit coupling. The plasma frequency is Drude's, unscreened. All electrons are taken to have one mean free path λ, which isn't calculated. Correlations that make electrons heavier are left out.", "The remaining notes are on the crystal's structure and ground state.", "r²SCAN puts grey tin, the reference for Sn, about 0.1 eV per atom too far below white tin, the metal (against the real difference in Mehl et al., arXiv:2010.07168). So a metal's formation energy can be about 0.1 eV too high for each Sn atom, as our fit to measured intermetallics also finds, with a wide scatter. That changes its energy above the hull only where elemental Sn is a competing phase."], "values": {"plasma_frequency_eV": 4.22, "rms_fermi_velocity_1e5_m_per_s": 7.57, "resistivity_times_mean_free_path_1e-16_ohm_m2": 22.7, "lowest_plasma_frequency_eV": 2.79, "highest_plasma_frequency_eV": 4.98, "resistivity_times_mean_free_path_along_best_axis_1e-16_ohm_m2": 16.8, "resistivity_times_mean_free_path_along_worst_axis_1e-16_ohm_m2": 42.6}, "structure": {"cell": {"a": 11.619, "b": 5.184, "c": 5.374, "beta": 109}, "sites": [["Ba", "2a", 0, 0, 0], ["Sn", "2a", 0.2495, 0, 0.7369], ["Sn", "2a", 0.3945, 0, 0.374], ["Sn", "2a", 0.7487, 0, 0.2988], ["Ge", "2a", 0.6461, 0, 0.711]], "relaxed_in": "r²SCAN", "starting_structure": "a calculated one from the Alexandria database"}, "ground_state": {"method": "r²SCAN", "program": "dft", "energy_above_hull_meV_per_atom": 121, "magnetic_order": "none"}, "notes_on_the_results": {"notes": ["The plasma frequency is 4.98 eV along b, 4.56 at 6° from c and 2.79 at 6° from the normal to the bc plane, with a root mean square of 4.22. On their own k-mesh, these sums have 0.36 states per eV and atom at the Fermi level.", "The resistivity times λ is 16.8 × 10⁻¹⁶ Ω m² along b, 20.4 at 9° from the normal to the ab plane and 42.6 at 9° from a, with a harmonic mean of 22.7.", "The remaining notes are on the crystal's structure and ground state.", "The crystal's relaxation began in space group P1 with 5 atoms in the primitive cell, and ended within 0.03 Å of the higher symmetry of space group Cm."]}, "run_times": {"this_property": ["r²SCAN single point with band energies, 5 runs (5 atoms, 288 k-points): from 16 s (bands at 320 k-points) to 29 s (bands at 1,990 k-points) on 16 vCPUs (AMD EPYC), summing to 1.7 min.", "BoltzTraP2, band interpolation and Boltzmann transport, 3 runs (5 atoms, 4 bands): from 8 s (282 irreducible k-points) to 25 s (1,990 irreducible k-points) on 4 vCPUs (AMD EPYC), summing to 41 s.", "Together these used 30 vCPU-minutes."]}}